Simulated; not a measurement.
{"material": "amorphous Hf₅₉Si₂₃Ta₁₁La₇ oxide", "family": "amorphous high-κ oxides", "design": {"base": "Hf", "second": "La", "second_percent": 7, "third": "Si", "third_percent": 23, "fourth": "Ta", "fourth_percent": 11, "nitrogen": 0}, "nominal_atomic_percent": {"Hf": 19.54, "La": 2.32, "O": 66.89, "Si": 7.62, "Ta": 3.64}, "method": "One cell of this glass, which learned potentials quenched from the melt and DFT then relaxed. One cell's values scatter about the glass's. Springs kept the hot anions from pairing. So fast a quench leaves more disorder than a real glass has, and the composition may really crystallise or unmix. VASP then calculated the cells in r²SCAN+rVV10 at one k-point, without spin. A cell counts as relaxed if no force is over 0.15 eV/Å. A learned potential proposes how the ions follow a strain or a field, and directions in which it slides are pinned. That can leave one cell's modulus a fifth too high. The moduli are Voigt's averages, an upper bound. Neighbours are counted within 1.32 times the cation's usual distance to its three nearest anions, and their means are over the cations. The mean bond length averages each kind of bond's median. The formation energy is from the elements' crystals and molecules, whose runs had their own cutoff and k-meshes, with no correction. The electrons' responses are plain r²SCAN's. The spectrum is of independent electrons on a finer mesh, with the empty bands raised by HSE06's shift. Tauc's line is fitted where α is 30,000 to 200,000 per cm, and no gap is given where it ends well below the cells' lowest transitions. The index is at 633 nm, from ε∞ in a finite field, with that spectrum's dispersion.", "check_against_measurements": {"summary": "Against measurements on dense films and bulk glasses of oxides and oxynitrides, this method's mean error, and its root-mean-square error in a change, were: density 1% low and 5% (45 cases); Young's modulus 18% low and 21% (29 cases); index 1% high and 3% (34 cases); dielectric constant κ 3% low and 37% (76 cases); Tauc gap 13% low and 23% (31 cases, and 1 with no value). Over amorphous materials of all sorts, they were 1% high and 2% for 50 bond lengths, and 1% high and 13% for 53 coordination numbers. No formation energy or thermal conductivity was compared.", "properties": {"density": {"bar": "met", "least_change_taken_as_resolved": "12%"}, "Young's modulus": {"bar": "missed, with an error in a change of 21% (23% among films), against a bar of 11% and 64% for predicting no change", "least_change_taken_as_resolved": "26%"}, "refractive index": {"bar": "missed, with an error in a change of 4.1% among films, against a bar of 3.5% and 19% for predicting no change", "least_change_taken_as_resolved": "7%"}, "dielectric constant κ": {"bar": "missed, with an error in a change of 37% (45% among films), against a bar of 15% and 90% for predicting no change", "least_change_taken_as_resolved": "57%"}, "Tauc gap": {"bar": "missed, with an error in a change of 23%, against a bar of 9% and 39% for predicting no change", "least_change_taken_as_resolved": "26%"}, "mean bond length": {"bar": "missed, with an error in a change of 2.7% among films, against a bar of 2% and 22% for predicting no change", "least_change_taken_as_resolved": "4%"}, "mean coordination number": {"bar": "missed, with an error in a change of 13% (15% among films), against a bar of 10% and 69% for predicting no change", "least_change_taken_as_resolved": "17%"}}}, "atoms_in_the_cell": {"Hf": 19, "La": 2, "O": 65, "Si": 7, "Ta": 4}, "density_g_per_cm3": 7.775, "youngs_modulus_gpa": 134.711, "mean_coordination": 5.906, "mean_bond_length_angstrom": 2.072, "formation_energy_ev_per_atom": -3.5, "static_dielectric_constant": 16.281, "refractive_index": 1.994, "tauc_gap_ev": 5.264, "bulk_modulus_gpa": 111.423, "shear_modulus_gpa": 51.872, "electronic_dielectric_constant": 3.871, "hse06_gap_between_levels_at_gamma_ev": 5.15, "failures": [], "structure_from_the_learned_potential": {"cubic_cell_side_angstrom": 10.663, "positions_angstrom": {"Hf": [[3.786, 6.13, 8.647], [1.883, 4.848, 0.635], [1.744, 8.773, 8.701], [7.09, 8.878, 4.446], [1.364, 9.018, 2.145], [3.262, 1.571, 1.367], [7.115, 6.112, 8.801], [2.109, 3.399, 7.428], [9.147, 9.416, 8.861], [4.16, 9.353, 3.51], [9.281, 4.496, 0.28], [6.89, 1.471, 2.926], [8.851, 3.797, 6.985], [5.437, 3.915, 0.639], [0.233, 5.968, 8.33], [6.911, 5.177, 3.626], [5.471, 0.792, 5.874], [3.941, 8.236, 0.451], [5.839, 8.946, 8.202]], "La": [[10.621, 3.714, 3.64], [2.82, 6.175, 4.285]], "O": [[5.704, 2.696, 6.458], [6.9, 4.803, 7.176], [7.483, 0.891, 5.23], [7.108, 0.757, 0.972], [0.81, 2.031, 8.079], [0.32, 6.032, 4.504], [1.776, 0.904, 5.144], [9.084, 10.487, 7.17], [4.029, 4.678, 7.151], [8.695, 8.765, 0.288], [8.752, 4.844, 5.115], [9.716, 6.7, 6.776], [0.191, 5.749, 10.406], [3.21, 7.828, 2.387], [5.185, 2.182, 1.89], [5.914, 8.191, 10.303], [3.786, 8.427, 8.978], [7.72, 8.006, 8.347], [3.854, 10.014, 5.494], [8.412, 7.287, 4.51], [2.015, 8.868, 0.231], [9.803, 10.558, 4.675], [8.104, 6.249, 0.013], [5.775, 10.591, 3.864], [5.497, 5.196, 9.679], [7.944, 2.302, 8.074], [10.532, 7.678, 2.122], [2.172, 3.488, 5.316], [0.195, 4.335, 7.08], [7.016, 10.279, 9.463], [7.445, 3.384, 0.357], [1.99, 8.936, 4.287], [7.241, 7.905, 2.218], [9.153, 0.498, 10.004], [3.439, 3.538, 0.523], [8.065, 10.088, 2.868], [5.019, 0.232, 7.877], [5.699, 2.204, 9.638], [2.16, 2.404, 2.981], [8.921, 4.971, 8.748], [9.569, 2.756, 10.007], [3.89, 0.491, 10.324], [5.411, 5.073, 5.007], [5.447, 6.967, 7.777], [7.056, 3.299, 3.608], [9.038, 1.768, 2.878], [10.551, 7.925, 8.884], [2.037, 6.898, 7.779], [0.492, 10.253, 9.215], [4.199, 1.813, 4.634], [1.672, 9.588, 6.919], [9.594, 2.26, 5.866], [5.423, 7.897, 4.155], [5.707, 5.219, 2.08], [2.157, 5.24, 2.554], [6.427, 9.399, 6.281], [0.193, 3.881, 1.394], [2.902, 10.512, 2.354], [3.421, 2.165, 8.225], [8.748, 5.368, 2.282], [1.514, 1.707, 0.328], [2.066, 4.683, 8.988], [3.281, 6.366, 10.661], [0.045, 10.476, 2.17], [5.208, 9.438, 1.647]], "Si": [[9.012, 0.749, 5.853], [4.473, 1.283, 9.04], [9.499, 0.232, 3.101], [2.656, 2.139, 4.491], [5.487, 4.281, 6.442], [2.208, 10.043, 5.512], [9.563, 6.328, 5.241]], "Ta": [[0.276, 1.394, 9.704], [7.676, 1.786, 9.834], [6.928, 9.502, 0.741], [8.81, 7.204, 1.541]]}}, "structure_relaxed_by_dft": {"cubic_cell_side_angstrom": 10.633, "positions_angstrom": {"Hf": [[3.786, 6.106, 8.641], [1.866, 4.816, 0.639], [1.747, 8.749, 8.694], [7.071, 8.86, 4.419], [1.362, 8.988, 2.139], [3.259, 1.567, 1.358], [7.105, 6.103, 8.78], [2.084, 3.394, 7.404], [9.127, 9.386, 8.838], [4.144, 9.323, 3.505], [9.233, 4.475, 0.301], [6.855, 1.483, 2.92], [8.825, 3.791, 6.961], [5.415, 3.92, 0.638], [0.225, 5.95, 8.333], [6.892, 5.188, 3.622], [5.469, 0.774, 5.86], [3.94, 8.205, 0.457], [5.819, 8.919, 8.173]], "La": [[10.619, 3.715, 3.643], [2.857, 6.124, 4.305]], "O": [[5.672, 2.672, 6.456], [6.882, 4.783, 7.156], [7.473, 0.875, 5.191], [7.075, 0.769, 0.963], [0.758, 2.032, 8.034], [0.33, 6.02, 4.526], [1.797, 0.938, 5.156], [9.08, 10.458, 7.137], [4.013, 4.66, 7.148], [8.675, 8.732, 0.285], [8.713, 4.835, 5.093], [9.636, 6.653, 6.789], [0.173, 5.745, 10.406], [3.197, 7.806, 2.38], [5.17, 2.188, 1.872], [5.91, 8.156, 10.273], [3.79, 8.394, 8.957], [7.698, 7.996, 8.331], [3.851, 9.995, 5.495], [8.4, 7.273, 4.483], [2.01, 8.826, 0.229], [9.799, 10.541, 4.624], [8.064, 6.229, 0.019], [5.77, 10.539, 3.849], [5.483, 5.186, 9.647], [7.923, 2.278, 8.029], [10.504, 7.655, 2.143], [2.221, 3.513, 5.287], [0.202, 4.33, 7.044], [6.988, 10.257, 9.44], [7.408, 3.375, 0.366], [1.987, 8.936, 4.273], [7.208, 7.888, 2.223], [9.124, 0.483, 9.984], [3.433, 3.528, 0.509], [8.044, 10.065, 2.825], [5.007, 0.224, 7.852], [5.67, 2.204, 9.595], [2.157, 2.395, 2.963], [8.899, 4.94, 8.742], [9.522, 2.741, 9.994], [3.881, 0.466, 10.296], [5.382, 5.057, 5.002], [5.436, 6.939, 7.748], [7.011, 3.304, 3.607], [9.003, 1.785, 2.841], [10.524, 7.9, 8.864], [2.03, 6.872, 7.781], [0.501, 10.224, 9.199], [4.231, 1.797, 4.571], [1.652, 9.56, 6.906], [9.572, 2.271, 5.818], [5.401, 7.855, 4.153], [5.694, 5.235, 2.069], [2.157, 5.204, 2.559], [6.419, 9.369, 6.259], [0.187, 3.853, 1.389], [2.897, 10.478, 2.338], [3.373, 2.128, 8.192], [8.716, 5.344, 2.29], [1.526, 1.745, 0.306], [2.04, 4.66, 8.979], [3.27, 6.333, 0.013], [0.049, 10.46, 2.106], [5.19, 9.412, 1.65]], "Si": [[9.006, 0.749, 5.817], [4.447, 1.27, 9.006], [9.478, 0.25, 3.048], [2.687, 2.15, 4.468], [5.467, 4.258, 6.434], [2.202, 10.032, 5.509], [9.533, 6.312, 5.238]], "Ta": [[0.265, 1.396, 9.676], [7.642, 1.778, 9.799], [6.911, 9.481, 0.749], [8.786, 7.185, 1.549]]}}, "run_times": ["melt and quench on the learned potential PET-MAD-S 1.6 (with VASP's single points, to correct its pressure), 6 runs (97 to 103 atoms): 5,239 to 7,004 s each on 4 vCPUs (AMD EPYC, Intel Xeon).", "r²SCAN+rVV10 relaxation in VASP, 6 runs (97 to 103 atoms): 524 to 2,275 s each on 16 vCPUs (AMD EPYC, Intel Xeon).", "r²SCAN response to a field in VASP, 4 runs (97 to 103 atoms): 1,368 to 3,662 s each on 16 vCPUs (AMD EPYC, Intel Xeon).", "r²SCAN+rVV10 force constants in VASP, 4 runs (97 to 103 atoms): 525 to 723 s each on 16 vCPUs (AMD EPYC, Intel Xeon).", "r²SCAN+rVV10 elastic constants in VASP, 6 runs (97 to 103 atoms): 1,335 to 1,635 s each on 16 vCPUs (AMD EPYC, Intel Xeon).", "HSE06 levels in VASP, 4 runs (97 to 103 atoms): 300 to 457 s each on 16 vCPUs (AMD EPYC, Intel Xeon).", "r²SCAN optical spectrum in VASP, 4 runs (97 to 103 atoms): 629 to 1,157 s each on 16 vCPUs (AMD EPYC, Intel Xeon)."]}